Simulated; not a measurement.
{"formula": "Pd3Pt4Cu2", "space_group": "C2/m", "property": "electric field gradients and quadrupole couplings", "method": {"name": "r²SCAN", "program": "our DFT code", "known_error": "These runs use our DFT code's usual PAW data, as the ground state did."}, "notes": ["The gradients are for atoms at rest. Vzz is the tensor's principal value of largest size. A coupling is the size of eQVzz/h, for the isotope's tabulated quadrupole moment Q (Stone, IAEA, INDC(NDS)-0833, 2021). A site's number counts its element's sites in the structure's order.", "Spin–orbit coupling is left out, which can move the gradients at and beside Pt. In our tests it moved some heavy elements' by next to nothing, and Bi's in Bi₂Se₃ by over half.", "The gradients are those of the magnetic state, whose order, uneven filling of the orbitals or slight distortion can give a site a gradient or an asymmetry that the structure's symmetry forbids. Where it makes a site's atoms differ, the largest is given. An NQR line leaves out the hyperfine field of that order, which would split it."], "caution": "Some of these results are doubtful; see the notes after them.", "structure": {"cell": {"a": 8.666, "b": 3.85, "c": 8.225, "beta": 109.05}, "sites": [["Pd", "2a", 0, 0, 0], ["Pd", "4i", 0.3295, 0, 0.4439], ["Pt", "4i", 0.0047, 0, 0.67], ["Pt", "4i", 0.332, 0, 0.1104], ["Cu", "4i", 0.336, 0, 0.7784]], "relaxed_in": "r²SCAN", "starting_structure": "a calculated one from the Alexandria database"}, "values": {"sites": {"Pd1": {"Vzz_1e21_V_per_m2": -1.21, "asymmetry": 0.59, "isotope": "105Pd", "quadrupole_coupling_size_MHz": 19.3, "highest_NQR_line_MHz": 5.48}, "Pd2": {"Vzz_1e21_V_per_m2": -1.77, "asymmetry": 0.25, "isotope": "105Pd", "quadrupole_coupling_size_MHz": 28.2, "highest_NQR_line_MHz": 8.37}, "Pt1": {"Vzz_1e21_V_per_m2": -3.55, "asymmetry": 0.6, "Vzz_axis": "along its bonds to Cu and Pd"}, "Pt2": {"Vzz_1e21_V_per_m2": -2.7, "asymmetry": 0.31, "Vzz_axis": "along its bonds to Cu and Pd"}, "Cu": {"Vzz_1e21_V_per_m2": -0.44, "asymmetry": 0.95, "isotope": "63Cu", "quadrupole_coupling_size_MHz": 2.32, "highest_NQR_line_MHz": 1.32}}}, "ground_state": {"method": "r²SCAN", "program": "our DFT code", "energy_above_hull_meV_per_atom": 24, "magnetic_order": "ferromagnetic", "kind_of_order_is_decided_in_this_method": false}, "notes_on_the_results": {"notes": ["By Löwdin's projections in our DFT code, Pt1's d orbitals hold 9.04 electrons, and dxy + dx²−y² − (dxz + dyz)/2 − dz² is −0.09, with z along the axis of Vzz; Pt2's d orbitals hold 9.02 electrons, and dxy + dx²−y² − (dxz + dyz)/2 − dz² is −0.10, with z along the axis of Vzz. These counts move charge from anions to cations, so they compare only between sites with like neighbours, and to about 0.03 electron. A positive imbalance makes Vzz more positive, but uneven p orbitals, which aren't counted, often outweigh it.", "The gradient at Pd1, Pd2, Pt1 and Pt2 is what is left of large parts that cancel. In our repeats of gradients over 0.3 × 10²¹ V/m² that passed our other checks, our DFT code's and VASP's sizes differed by over a quarter at 3 of 36 sites of Pd.", "At Pd1, Pd2 and Cu, a coarser mesh of k-points may change the gradient by up to a quarter, or by 0.04 × 10²¹ V/m² where it is small.", "We haven't compared a gradient at Pt1 and Pt2 with measurement, so the known error doesn't cover it.", "Where the asymmetry is near 1, Vzz's sign and axis say little.", "The remaining notes are on the crystal's structure and ground state.", "The magnetic order is undecided, since the lowest states are too close to rank with confidence. DFT often gives a metal weak moments that the real one lacks, so this one's may not be real.", "The moments vanish in a run with spin–orbit coupling, so the magnetic order that is given may exist only without it."]}, "run_times": {"this_property": ["Our DFT code, r²SCAN single point with electric field gradients (9 atoms, 3,388 k-points, spin-polarised): 5.7 min on 16 vCPUs (Intel Xeon).", "Our DFT code, r²SCAN single point with electric field gradients on a coarser k-mesh as a check (9 atoms, 1,512 k-points, spin-polarised): 2.9 min on 16 vCPUs (Intel Xeon).", "Our DFT code, r²SCAN single point (9 atoms, 675 k-points, spin-polarised): 93 s on 16 vCPUs (AMD EPYC).", "Together these used 2.7 vCPU-hours."]}}